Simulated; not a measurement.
{"formula": "Sr8P5Br", "space_group": "I-4", "property": "orbital make-up of the electronic states", "method": {"name": "r²SCAN+rVV10, with Löwdin's projections of the states", "program": "our DFT code", "known_error": "In our tests on 61 crystals, our DFT code and VASP agreed within 0.05 eV on a centre and 1 point on a share nine times in ten, but another choice of orbitals often changes a share by 10 to 60% of itself, and typically moves a centre by 0.1 eV, or by 0.3 for an early metal's d and 0.7 for a metal's p."}, "notes": ["Our DFT code projects the states on free atoms' orbitals, made orthogonal by Löwdin's method, and our own script averages over energy, so counts and shares are approximate.", "A shell's centre is the mean energy of the middle 80% of its filled states, over all its element's atoms, and its marks are the means around their 10% and 90% points. Its count includes its share of the bonds, so a formally empty shell has one too.", "Energies are from the valence-band top, and states are counted down to −17 eV. A shell may have gaps between its marks, so its centre is a mean and needn't be a level. Weight in a distant band can pull a mark far out, and the centre too.", "The shares of the highest filled and the lowest empty state are means over any states that are degenerate with them. Those within 0.3 eV can differ, since a flatter band nearby can outweigh that state.", "The rest of the states lies in shells that aren't named, such as most elements' outer s, or in no orbital, as between the atoms. Most metals' empty p shells aren't projected on, so their neighbours' counts and shares take in part of that weight.", "The empty d shell of Sr is projected on for the shares, and not for the counts.", "The d shell of Sr is wide enough to take in part of the neighbours' states, so its weight in the filled states can be too high.", "These states are calculated without spin–orbit coupling, which would split Br 4p.", "The remaining notes are on the crystal's structure and ground state.", "The gap in r²SCAN+rVV10 is typically 20 to 30% too narrow, by our tests."], "values": {"filled_shells": {"P 3p": {"electrons_per_atom": 5.0, "centre_eV": -1.02, "lower_mark_eV": -1.9, "upper_mark_eV": -0.4}, "Br 4p": {"electrons_per_atom": 5.7, "centre_eV": -5.19, "lower_mark_eV": -5.3, "upper_mark_eV": -5.0}}, "shares_within_0.3_eV_of_the_valence_band_top_percent": {"P 3p": 76, "Sr 4d": 20, "the rest": 3}, "shares_within_0.3_eV_of_the_conduction_band_bottom_percent": {"Sr 4d": 85, "P 3p": 3, "Br 4p": 1, "the rest": 12}, "shares_of_the_highest_filled_state_percent": {"P 3p": 81, "Sr 4d": 14, "Br 4p": 2, "the rest": 3}, "shares_of_the_lowest_empty_state_percent": {"Sr 4d": 78, "P 3p": 1, "the rest": 21}}, "structure": {"cell": {"a": 9.292, "c": 9.235}, "sites": [["Sr", "8g", 0.0681, 0.3091, 0.9311], ["Sr", "8g", 0.0741, 0.1686, 0.3088], ["P", "2a", 0, 0, 0], ["P", "8g", 0.1335, 0.2473, 0.6207], ["Br", "2c", 0, 0.5, 0.25]], "relaxed_in": "r²SCAN+rVV10", "starting_structure": "a calculated one from the Alexandria database"}, "ground_state": {"method": "r²SCAN+rVV10", "program": "our DFT code", "energy_above_hull_meV_per_atom": 0, "magnetic_order": "none"}, "run_times": {"this_property": ["Our DFT code, r²SCAN+rVV10 single point with density of states, 2 runs (14 atoms, 4×4×4 k-mesh, 9×9×9 k-mesh for the density of states): 45 to 87 s each on 16 vCPUs (Intel Xeon).", "Of these, the runs added for the analysis of the shells (methods run: r²SCAN+rVV10) used 23 vCPU-minutes.", "Of these, the runs added for the analysis of the band edges (methods run: r²SCAN+rVV10) used 12 vCPU-minutes.", "A calculation may also rest on runs that weren't added for it."]}}